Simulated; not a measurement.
{"formula": "Ca2GaSi", "space_group": "P2_1/m", "property": "Bader charges", "method": {"name": "r²SCAN, with Bader's analysis of the density", "program": "our DFT code", "known_error": "In our tests on over 100 crystals, our DFT code's and VASP's mean charges of an element differed by 0.01 e in the median, and by about 0.3 e at most, in perchlorates, where our DFT code's match a calculation with all the electrons."}, "notes": ["A Bader charge is not an oxidation state: in a salt it's usually smaller, and in an alloy it also counts how the atoms share the space.", "Our own script averages the atoms' charges, and gives any maximum of the density on a bond between two like atoms of a non-metal or metalloid to those atoms.", "Electrons between the atoms, as in an electride, count as an atom's unless the density has a maximum there."], "caution": "The crystal's structure or ground state is in some doubt; see the notes after the results.", "structure": {"cell": {"a": 5.931, "b": 4.076, "c": 8.663, "beta": 107.2}, "sites": [["Ca", "2e", 0.2065, 0.25, 0.4276], ["Ca", "2e", 0.7144, 0.25, 0.9317], ["Ga", "2e", 0.6447, 0.25, 0.2836], ["Si", "2e", 0.1534, 0.25, 0.7834]], "relaxed_in": "r²SCAN", "starting_structure": "a calculated one from the Alexandria database"}, "values": {"mean_charges_e": {"Ca": 1.36, "Ga": -1.14, "Si": -1.57}, "mean_basin_volumes_Å3": {"Ca": 15.6, "Ga": 33.2, "Si": 35.8}}, "ground_state": {"method": "r²SCAN", "program": "our DFT code", "energy_above_hull_meV_per_atom": 11, "magnetic_order": "none"}, "notes_on_the_results": {"notes": ["The remaining notes are on the crystal's structure and ground state.", "The crystal lies 11 meV per atom above another structure of this formula, one from the Materials Project in space group Amm2."]}, "run_times": {"this_property": ["Our DFT code, r²SCAN single point with Bader charges (8 atoms, 420 k-points): 8 s on 16 vCPUs (AMD EPYC)."]}}